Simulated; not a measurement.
{"formula": "BaAgP3O9", "space_group": "P2_12_12_1", "property": "point defect", "of": {"defect": "La on Ba's site"}, "method": {"name": "r²SCAN supercell at one k-point, searched from several starting structures in PBEsol, relaxed in VASP, given its energies by single points in our DFT code, corrected for its size, and set against HSE06's band edges", "program": "VASP 6.6.1 for the supercells' structures, with our DFT code for their energies, our DFT code for the band edges and the permittivity, and pydefect 0.10.1 for the correction", "known_error": "Twenty donors' levels were 0.15 eV from measured ones on average, but the seven deeper than 0.1 eV were 0.4 off and the worst 1.4; formation energies were 0.5 eV off for Schottky and Frenkel pairs, nearly all in halides, and a like calculation of neutral oxygen vacancies was 0.8 eV off. All those tests but the oxygen vacancies' had VASP's energies for the supercells, and not our DFT code's. The cells weren't relaxed again in our DFT code, which would usually change the energies only slightly."}, "notes": ["Charges from +1 to −1 were calculated, in a supercell of 112 atoms whose images lie 11.8 Å apart. There, at one mean-value k-point, away from Γ, VASP relaxed eleven defect structures with PBEsol, and then, with r²SCAN, the best at each charge that the defect held. A relaxation stops, often at its first step in the second functional, once it is predicted to gain under 4 meV more in the first or 8 meV in the second, and that gain is counted. One that runs out of steps may have up to 50 meV left. The size correction (after Kumagai and Oba) uses a static permittivity of 6.3 to 7.2 by axis.", "The remaining notes are on the crystal's structure and ground state.", "r²SCAN puts Cu's and Ag's filled d levels too high, so such a compound's gap is typically 0.8 to 1.5 eV too narrow, and can close."], "caution": "Some of these results are doubtful; see the notes after them.", "structure": {"cell": {"a": 5.91, "b": 11.113, "c": 12.358}, "sites": [["Ag", "4a", 0.1029, 0.0166, 0.3665], ["Ba", "4a", 0.0958, 0.3904, 0.4187], ["P", "4a", 0.0896, 0.2956, 0.6854], ["P", "4a", 0.1055, 0.6537, 0.6432], ["P", "4a", 0.1113, 0.9138, 0.6317], ["O", "4a", -0.0075, 0.0627, 0.9308], ["O", "4a", 0.0139, 1.001, 0.5526], ["O", "4a", 0.0837, 0.1797, 0.763], ["O", "4a", 0.0766, 0.4021, 0.7732], ["O", "4a", 0.1062, 0.7815, 0.5806], ["O", "4a", 0.1154, 0.7979, 0.886], ["O", "4a", 0.1633, 0.0587, 0.1796], ["O", "4a", 0.1733, 0.3673, 0.1978], ["O", "4a", 0.1886, 0.6994, 0.1287]], "relaxed_in": "r²SCAN", "starting_structure": "a measured one from the Crystallography Open Database"}, "values": {"host_band_gap_eV": 5.13, "stable_charges": [1, 0], "further_charges_may_be_stable": true, "transition_levels": [{"charges": "+1/0", "above_valence_band_eV": null, "below_conduction_band_eV": null}], "formation_energy_with_fermi_level_at_valence_band_top_eV": {"+1": -0.69, "0": null}, "formation_energy_with_fermi_level_in_mid_gap_eV": 1.88, "growth_for_these_energies": {"favours_the_defect": "most", "chemical_potentials_from_elements_at_0_K_eV": {"La": -10.11, "Ba": -7.54}, "in_equilibrium_with": ["elemental Ag", "solid BaP₂O₆ from the Materials Project", "solid LaAgP₄O₁₂ from the Materials Project"]}, "unpaired_electrons": {"+1": 0, "0": 1}}, "ground_state": {"method": "r²SCAN", "program": "our DFT code", "energy_above_hull_meV_per_atom": 0, "magnetic_order": "none"}, "notes_on_the_results": {"notes": ["Aligned by the mean electrostatic potential, HSE06's valence-band top lies 1.03 eV below r²SCAN's, and its conduction-band bottom 0.46 eV above r²SCAN's, whose gap is 3.65 eV with the supercell's settings. Unless it is said below, a deep level stays put while those edges move, so its depth changes by that edge's shift.", "The formation energies and levels are from single points in our DFT code with r²SCAN, at the same k-point, on the structures that VASP relaxed: the perfect cell's and the defect's at charges of +1, 0 and −1, and also as the trapped electron distorts it. The elements' energies are our DFT code's too, as the chemical potentials are. The structures, the spins, the orbitals that decide which states count and the relaxation that follows a capture are VASP's. So are r²SCAN's own gap and band edges above.", "The charges' crossing (+1/−1) lies 3.60 eV above the valence-band top.", "At a charge of +1, it has 8 O at 2.49 to 2.86 Å, where Ba had 8 O at 2.71 to 3.06 Å. At a charge of −1, it has 8 O at 2.29 to 2.94 Å, where Ba had 8 O at 2.71 to 3.06 Å, and 4 O atoms have moved 1.0 to 1.2 Å off their sites. At a charge of 0 the defect has the localised electron. 100% of its orbital is on one La. The La's 8 bonds to O, of 2.49 to 2.86 Å, lengthen by between 0.15 and 0.23 Å.", "The following capture's numbers are only for information, and aren't settled, since the energy of one of its two charges isn't. At a charge of 0 the defect can capture a hole from the valence-band top, which frees 3.06 eV. The atoms then move, by 4.9 amu^½ Å in mass-weighted distance, and give 1.34 eV to phonons, so the emission peaks at 1.73 eV. Of that relaxation, 0.39 eV is the correction for the cell's size, mostly for the ions' polarisation beyond it. The motion and its forces are only those within the cell. By the forces that set off that motion, the phonons' mean energy is 61 meV, and so the Huang–Rhys factor is 22. That makes the band 0.67 eV wide at half its height in the cold, and 0.74 eV at 300 K. The two states' parabolas cross 0.56 eV up, which is the classical barrier to capture without light. Any error in HSE06's gap passes into these energies.", "Where La has a partly filled d or f shell, its levels are less sure, since r²SCAN misplaces such a shell. At a charge of −1 the extra electrons spread widely from each of the search's usual starting structures that settled in PBEsol, whose conduction band lies too low. So four distorted starting structures were relaxed again at a k-point where that band lies 0.61 eV higher. The lowest structure that kept those electrons localised was relaxed in r²SCAN at the usual k-point, and kept them there too.", "At a charge of 0 the electron settles on La, whose empty 4f levels r²SCAN puts too low, so that charge's energy and levels aren't settled. Whether a charge more negative than 0 is stable isn't known, since that turns on an energy that this method can't give.", "These numbers aren't settled, and are only for information. With the Fermi level at the valence-band top, the formation energy came out at 2.38 eV at a charge of 0 and 6.51 eV at −1. A localised carrier's energy is from an orbital of the distorted cell without it, and moves with its band edge from r²SCAN to HSE06. Counted from the valence-band top, the runs put the level (+1/0) at 3.06 eV and the level (0/−1) at 4.14 eV.", "O₂ is taken as no richer than at 1000 K and 1 bar, and all else is at 0 K. With the Fermi level less than 0.69 eV above the valence-band top its energy is below zero, so it would form until it had pushed the Fermi level back.", "Only the nearest neighbours are listed, so longer bonds may be left out. HSE06 often makes so wide a gap too narrow, by a few tenths of an eV or, in the widest, by over 2 eV, so levels may lie further from one edge or both than is given, and one just inside the true gap may be missed. The edges' error also passes into the formation energies of charged states, and of those with a shallow or localised carrier.", "Since r²SCAN puts La's 4f levels too low, the charge of 0 may not be stable at all."]}, "run_times": {"this_property": ["Our DFT code, r²SCAN single point, 6 runs: from 60 s (56 atoms, 12 k-points) to 2.2 min (112 atoms, 1 k-point, charged cell) on 4 vCPUs, summing to 8.8 min.", "Our DFT code, HSE06 single point with band energies (56 atoms, 8 k-points, bands at 1 k-point): 4.8 min on 32 vCPUs (AMD EPYC).", "Our DFT code, r²SCAN single point with band energies (56 atoms, 45 k-points, bands at 4 k-points): 41 s on 16 vCPUs (AMD EPYC).", "Our DFT code, r²SCAN single point with band energies (56 atoms, 45 k-points, bands at 12 k-points): 2.6 min on 4 vCPUs (Intel Xeon).", "Our DFT code, r²SCAN DFPT Γ-point phonons, permittivity and Born charges with their ground state (56 atoms, 12 k-points, further k-points of its own for the field's response): 6.8 min on 16 vCPUs (AMD EPYC).", "pydefect, finite-size charge corrections, 18 runs: 2 to 6 s each on 4 vCPUs, summing to 54 s.", "Its runs, timed or not, include those on the perfect crystal, and any on an element, but not those behind its hull of competing phases."]}}